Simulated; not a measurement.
{"step": "Rh(acac)3* → Rh(acac)2* + acac*", "covered_by": "NH*, 6 in the cell, or 3.8 a nm²", "abbreviations": {"acac": "acetylacetonate, C5H7O2"}, "face": "Rh(111)", "about": "Part of a network of reactions for the thermal atomic layer deposition of Rh on itself. The slab was cut from the crystal at rev-vdW-DF2's lattice (a = 3.811 Å), and is 6.6 Å thick, with its lowest 50% of atoms held. In rev-vdW-DF2's tests of this slab with Cl, CO and an adatom, a finer k-mesh than the energies' moved an energy of adsorption by up to 0.01 eV (0.6%), a wider cell (where the site was the same) by 0.04 eV (2.1%), and more held layers by 0.06 eV (3.0%), where the percentages are of those energies' mean size. The clean slab has no moment in rev-vdW-DF2, but r²SCAN+rVV10 has a magnetic state that is 3 meV an atom lower, which isn't used.", "method": "Plane-wave PAW DFT in our DFT code. rev-vdW-DF2 made the structures and vibrations, from starts that learned potentials proposed, and r²SCAN+rVV10, optB88-vdW and RPBE are single points on those structures. optB88-vdW is close kin to rev-vdW-DF2, so their agreement shows little. RPBE has no dispersion, so it binds large fragments too weakly, to the slab and to each other. A star marks what is adsorbed. Energies are electronic, with no zero-point energy unless they say so. PET-MAD ran with D3 dispersion. The slab is Rh100, with its lowest 50 atoms held, in a cell of 1.57 nm² by 27.5 Å, with a dipole correction. Its k-mesh is 2×2 shifted for structures and 3×3 for energies, which are extrapolated from a Gaussian smearing of 0.2 eV. Each energy had a search for lower electronic states. rev-vdW-DF2's also tested for a magnet, and the other methods have spin only where it found one. In a bond or a structure the slab's atoms are marked (s) and the layer's (l), and z is from the slab's highest atom under the layer alone. Atoms count as bonded within 1.22 times the sum of their covalent radii plus 0.1 Å, and hollows of different stacking aren't told apart. Wavenumbers are with the slab held still, so by the reduced mass the stretch of a bond to one of its atoms is too low, by up to about half where that atom is much the lighter. The layer is held still too, so the stretch of a heavy atom's bond to one of its light atoms can be several times too low. The layer's copies are spectators, and whatever the equation names is added to them. Every structure has that same count, which stay whole on the slab but are arranged anew, and its energy is taken against the layer alone, as its own search arranged it, which needn't be the lowest way. What is added can squeeze the spectators into the rest of a small cell, which can cost more than on a wide face at this coverage. Only a metal atom that is added, bare or in a complex, may bond to spectators, and not if one of its ligands is their like. Any other bond to one counts as another species, and so as another step. Whether such a layer would form, or last at a process's temperature, isn't tested here. Each reactant and product is at its lowest found, in a cell of its own with the whole layer. But Rh(acac)3* was sought by landing the free molecule, so a lower form may lie behind a barrier. A path may pass through such a form, and the values still count from the given one.", "the_layer_alone_in_rev-vdW-DF2": {"copies_by_their_bonds": {"N to 3 Rh": 6}}, "search": "The learned potential PET-MAD began 64 scans, tried tops in 64 further arrangements of the spectators, and refined the lowest. DFT tried 4 of its lowest paths, and a lower one may exist. Moves between sites, of the spectators too, are taken to be faster than the step.", "known_errors": ["Against 15 barriers of small molecules on Ru, Rh, Ir and NiAl, derived from measurements (three are those of functionals that match molecular beams, one of them RPBE), the mean absolute error was 0.41 eV (46% of the mean size) in rev-vdW-DF2, 0.50 (55%) in r²SCAN+rVV10, 0.35 (39%) in optB88-vdW and 0.16 (18%) in RPBE. On average rev-vdW-DF2 put the 7 from the gas 0.56 eV (77%) too low, the 5 splittings on the surface 0.29 eV (31%) too low and the 3 recombinations 0.28 eV (22%) too high. In rev-vdW-DF2, 29 differences between them of over 0.2 eV (0.87 on average) were 58% off, and 86% had the right sign. So rev-vdW-DF2 missed our pass mark (0.2 eV and 25%, with differences under 50% off and 85% right in sign). RPBE met it. Trends between faces are barely tested. No measured case had a halogen, a precursor or a large ligand, or was on Mo or a silicide.", "In all 26 whole reactions that were checked against tabulated enthalpies (of metal halides, carbonyls and RuO₄), all four methods put the way from the gaseous precursor to the film too far uphill, by a mean 1.6 to 1.9 eV a molecule (47% to 57% of the mean size). Their spread doesn't show this error, and how it's shared among the steps is unknown.", "That check is of clean faces. Among spectators only two values were checked, water's binding among O on Ru and CO's barrier to burning among O on Rh (with 0.44 of a layer, against the measured 0.5), and the mean absolute error was 0.18 eV (20% of the mean size) in rev-vdW-DF2, 0.33 (37%) in r²SCAN+rVV10, 0.18 (21%) in optB88-vdW and 0.27 (30%) in RPBE. These are too few for a pass.", "A lower arrangement may exist. A fragment that is no step's reactant has seldom had such a start.", "Of 161 random states and tops on covered faces, a search twice as long from another seed found one lower by over 0.1 eV for 29 (18%), by 1.12 eV at most, and only a higher one for 25. It found one for 1 of the 2 that had none.", "In 14 random cases with no spin in the narrower cells, VASP's r²SCAN+rVV10 gave the saddles' heights over their two ends within 0.008 eV of this program's on average (1.0% of their mean size), and 0.04 eV at worst."], "outcome": "On the lowest proposed path DFT couldn't converge this step's saddle, so the barrier is only an estimate, which may be too high or too low. The top is no stationary point: DFT relaxed it with its reacting coordinates held where PET-MAD's path was highest, and with springs on any other bond within the adsorbate that was about to part. Its distances from the slab were held too, as a first relaxation slid away from that point or was otherwise unsound. ", "in_rev-vdW-DF2": {"apart": {"Rh(acac)3*": "C to 1 Rh (×5); O to 1 Rh (×3)"}, "at_the_top": {"bonds_to_the_slab_Å": {"C8–Rh(s)": [2.14], "C10–Rh(s)": [2.09], "O15–Rh(s)": [2.14], "C34–Rh(s)": [2.23], "O35–Rh(s)": [2.03], "C36–Rh(s)": [2.12], "C38–Rh(s)": [2.25], "O43–Rh(s)": [2.06]}, "own_bonds_Å": {"C2–C6": 1.5, "Rh1–O7": 2.02, "C6–O7": 1.26, "C6–C8": 1.46, "C8–C10": 1.49, "C10–C11": 1.52, "Rh1–O15": 2.0, "C10–O15": 1.39, "C16–C20": 1.51, "Rh1–O21": 1.99, "C20–O21": 1.28, "C20–C22": 1.41, "C22–C24": 1.4, "C24–C25": 1.51, "Rh1–O29": 1.99, "C24–O29": 1.29, "C30–C34": 1.52, "C34–O35": 1.33, "C34–C36": 1.47, "C36–C38": 1.46, "C38–C39": 1.51, "C38–O43": 1.31}, "bader_charge_e": -1.18, "bader_charges_e": {"Rh1": 0.95, "C2": 0.0, "C6": 0.82, "O7": -1.06, "C8": -0.12, "C10": 0.44, "C11": 0.01, "O15": -0.97, "C16": 0.02, "C20": 0.75, "O21": -1.06, "C22": -0.05, "C24": 0.71, "C25": 0.01, "O29": -1.09, "C30": 0.02, "C34": 0.6, "O35": -0.99, "C36": -0.1, "C38": 0.67, "C39": 0.02, "O43": -1.04}, "work_function_eV": {"the_layer_alone": 4.21, "with_it": 3.98}, "moment_of_the_cell_μB": 0.58, "wavenumbers_cm-1": "35 41 60 61 69 81 87 91 95 108 123 135 150 156 159 165 169 182 186 188 195 210 227 229 246 257 261 265 267 287 287 291 293 311 329 372 378 423 425 445 448 456 465 522 530 536 558 561 601 611 623 644 662 670 766 800 811 839 859 888 898 925 932 944 961 971 978 982 996 999 1000 1003 1009 1012 1013 1074 1118 1145 1160 1173 1184 1257 1257 1295 1314 1319 1326 1328 1331 1344 1346 1375 1382 1385 1399 1401 1410 1412 1414 1417 1417 1422 1430 1431 1444 1494 1498 1519 2858 2877 2890 2902 2913 2923 2948 2952 2970 2973 2976 2980 3007 3009 3015 3018 3023 3028 3030 3048 3102", "to_the_nearest_spectators_Å": ["O29–H(l) 1.81", "H13–H(l) 2.26", "H28–H(l) 2.32"]}}, "notes": ["The clean face's top is no saddle.", "In RPBE the reactant lies above the free molecule at this structure, so barriers and rates from that state mean little there."], "doubts": ["The barrier to getting through the layer from the gas has no estimate here, and may be what limits this step.", "Some of these results are doubtful; see the notes after them."], "notes_on_the_results": {"doubts": ["The top has a moment, but r²SCAN+rVV10 would make the whole slab a magnet. So that method ran without spin, and its energy includes rev-vdW-DF2's change with spin, of -0.02 eV.", "The clean face's top has a moment, but r²SCAN+rVV10 would make the whole slab a magnet. So that method ran without spin, and its energy includes rev-vdW-DF2's change with spin, of -0.07 eV."]}, "run_times": ["a search for a fragment's layers with the learned potential PET-MAD (162 atoms): 2,649 s on 16 vCPUs (AMD EPYC).", "anneals by molecular dynamics, and relaxations with a learned potential, and not DFT (112 atoms): 134 s on one shared H100.", "relaxations with a learned potential, and not DFT (112 atoms): 1 s on one shared H100.", "rev-vdW-DF2 relaxation of a slab in our DFT code, 4 runs (112 atoms): 78 to 91 s each on 16 vCPUs (AMD EPYC).", "rev-vdW-DF2 single point on a slab in our DFT code, with a search for lower electronic states, 4 runs (112 to 155 atoms): 47 to 1,188 s each on 16 vCPUs (AMD EPYC).", "a search for a fragment's poses with the learned potential PET-MAD (143 atoms): 920 s on 16 vCPUs (AMD EPYC).", "a search for a step's saddles with the learned potential PET-MAD, 3 runs (143 to 155 atoms): 3,641 to 6,148 s each on 16 vCPUs (AMD EPYC, Intel Xeon).", "a search for a fragment's poses among spectators with the learned potential PET-MAD (155 atoms): 607 s on 16 vCPUs (AMD EPYC).", "rev-vdW-DF2 search for a saddle and its ends in our DFT code, with the learned potential PET-MAD choosing the steps (155 atoms): 7,264 s on 16 vCPUs (AMD EPYC).", "r²SCAN+rVV10 single point on a slab in our DFT code, with a search for lower electronic states, 2 runs (112 to 155 atoms): 288 to 716 s each on 16 vCPUs (AMD EPYC).", "optB88-vdW single point on a slab in our DFT code, with a search for lower electronic states (112 atoms): 104 s on 16 vCPUs (AMD EPYC).", "RPBE single point on a slab in our DFT code, with a search for lower electronic states (112 atoms): 91 s on 16 vCPUs (AMD EPYC).", "rev-vdW-DF2 relaxation of a held top in our DFT code, with the learned potential PET-MAD choosing the steps (155 atoms): 688 s on 16 vCPUs (AMD EPYC).", "rev-vdW-DF2 single point on a slab in our DFT code, with a search for lower electronic states (155 atoms): 1,273 s on 32 vCPUs (Intel Xeon).", "optB88-vdW single point on a slab in our DFT code, with a search for lower electronic states (155 atoms): 642 s on 32 vCPUs (AMD EPYC).", "RPBE single point on a slab in our DFT code, with a search for lower electronic states (155 atoms): 517 s on 32 vCPUs (AMD EPYC).", "rev-vdW-DF2 force constants of an adsorbate by finite differences in our DFT code, 8 runs (155 atoms): 3,117 to 4,615 s each on 16 vCPUs (AMD EPYC, Intel Xeon)."]}